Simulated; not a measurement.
{"formula": "TlCu2TcCl8", "space_group": "P-1", "property": "effective masses", "method": {"name": "r²SCAN+rVV10 without spin–orbit coupling or phonons, as the bare bands' conductivity masses, averaged over each edge's carriers at 300 K", "program": "The DFT code and BoltzTraP2 26.3.1"}, "notes": ["A carrier's mass is the harmonic mean over directions.", "The distance to the next band is the least at one k-point, among the states within 0.1 eV of the edge.", "Spin–orbit coupling on its heavy atoms can change the masses markedly.", "The moments are held in their order, which a real crystal may have lost at 300 K. Another order, even of nearly the same energy, can halve or double a heavy mass.", "Values are capped at 50 mₑ. A heavier mass is only rough, and the interpolation's noise can make it far too light.", "The remaining notes are on the crystal's structure and ground state.", "r²SCAN binds monovalent Cu in halides too weakly against divalent Cu and the metal, by 0.3 to 0.5 eV for each Cu atom in our tests against measurement. So it makes the real CuCl, CuBr and CuI unstable, and halides with less Cu too stable.", "Without a U, the gap in r²SCAN+rVV10 of a compound with moments on an open d shell can be several times too narrow.", "r²SCAN+rVV10 can choose the wrong magnetic order, or give one to a crystal that really has none."], "caution": "Some of these results are doubtful; see the notes after them.", "values": {"electron_mass_mₑ": 7.1, "electron_masses_by_direction_mₑ": {"at 15° from b": 4.6, "at 20° from [01−1]": 8.3, "at 14° from the normal to the bc plane": 12}, "electron_density_of_states_mass_mₑ": 4.9, "effective_density_of_conduction_states_at_300_K_per_cm3": 2.7e+20, "distance_to_the_next_conduction_band_of_its_spin_eV": 0.72, "hole_mass_mₑ": 6.6, "hole_masses_by_direction_mₑ": {"at 16° from [10−1]": 3.1, "at 15° from a": 8.6, "normal to the ac plane": "over 50"}, "hole_density_of_states_mass_mₑ": 6.8, "effective_density_of_valence_states_at_300_K_per_cm3": 4.4e+20, "distance_to_the_next_valence_band_of_its_spin_eV": 0.22}, "structure": {"cell": {"a": 5.975, "b": 6.436, "c": 8.052, "alpha": 73.9, "beta": 80.59, "gamma": 84.91}, "sites": [["Tl", "1a", 0, 0, 0], ["Cu", "2i", 0.4826, 0.5204, 0.8111], ["Tc", "1g", 0, 0.5, 0.5], ["Cl", "2i", 0.085, 0.5224, 0.7743], ["Cl", "2i", 0.167, 0.8295, 0.3639], ["Cl", "2i", 0.3506, 0.3051, 0.4558], ["Cl", "2i", 0.5147, 0.7679, 0.9614]], "relaxed_in": "r²SCAN+rVV10", "starting_structure": "a calculated one from the Alexandria database"}, "ground_state": {"method": "r²SCAN+rVV10", "program": "dft", "energy_above_hull_meV_per_atom": 41, "magnetic_order": "antiferromagnetic"}, "notes_on_the_results": {"notes": ["Holes: 3.09 mₑ at 16° from [10−1], 8.63 at 15° from a and 54 normal to the ac plane, with a harmonic mean of 6.55. Their density-of-states mass, with all bands and valleys, is 6.80 mₑ. At the edge's own wavevector, the next band of its spin lies 0.30 eV lower. Among the states within 0.1 eV of the edge, that vertical distance falls to about 0.22 eV.", "The gap of these bands, 0.37 eV, is well under HSE06's, 0.96, but HSE06 can overstate the gaps of such compounds, so either may be the nearer.", "The magnetic cell is twice as large as the crystal's primitive cell. That folds the bands, so the next band can be the same one, brought from another wavevector."], "on_the_method": {"known_error": "We have no test on magnets or on bands as narrow as its electrons' and holes', whose masses depend strongly on the functional, and whose real carriers often hop as small polarons."}}, "run_times": {"this_property": ["r²SCAN+rVV10 single point with band energies, 4 runs (24 atoms, 180 k-points, spin-polarised): from 3.0 min (bands at 51 k-points) to 8.1 min (bands at 320 k-points) on 16 vCPUs (Intel Xeon), summing to 20 min.", "BoltzTraP2, band interpolation and Boltzmann transport (24 atoms, 10 bands, 312 irreducible k-points): 4 s on 4 vCPUs (AMD EPYC).", "Together these used 5.4 vCPU-hours."]}}